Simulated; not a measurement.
{"formula": "Ca2AlNbO6", "space_group": "P2_1/c", "property": "the electronic and static permittivities, Born charges and optical vibrations at Γ", "method": {"name": "the dielectric response, starting from the crystal as relaxed in r²SCANh", "program": "our DFT code", "run_in": "r²SCANh", "by_quantity": ["birefringence: r²SCANh, of the electrons alone, at long wavelengths; in size", "refractive index: r²SCANh, of the electrons alone, at long wavelengths"], "in_general": "Perturbation theory gives the electronic permittivity and, except in most magnets, the Born charges. Where it can't take the ground state's functional, another stands in. Harmonic vibrations give the ions' part. Against measurements, r²SCAN's electronic permittivity was typically 5% off (HSE06's 2%), at worst 31% high or 66% low, and the top frequency 3%. Across 120 crystals, r²SCAN's static permittivity was typically 4% off below 20, and 21% above. Our DFT code gives the electrons' response and force constants. A repeat uses VASP. Our own scripts take slopes where runs give only forces or Berry phases, impose symmetry and sum rules, find the modes, and apply Gonze and Lee's formulas.", "caveats": ["Our DFT code calculated the response to a field and the vibrations at Γ by perturbation theory in r²SCANh, for the relaxed crystal. The force constants come from a coarser k-mesh than usual, and are corrected by the change that r²SCAN shows between the two. The field's k-mesh was a little too coarse. So the response is corrected by two thirds of the change that r²SCAN shows from that mesh to a converged one, since HSE06's electronic permittivity changed by about that share in our tests."]}, "values": {"electronic_permittivity": 4.04, "static_permittivity": 23.0, "refractive_index": 2.009, "birefringence": 0.015, "lowest_optical_vibration_at_Γ_in_cm⁻¹": 127, "highest_vibration_at_Γ_without_the_longitudinal_shift_in_cm⁻¹": 846, "highest_vibration_at_Γ_with_the_longitudinal_shift_in_cm⁻¹": 846}, "structure": {"cell": {"a": 5.349, "b": 5.412, "c": 9.277, "beta": 125.08}, "sites": [["Ca", "4e", 0.2415, 0.0364, 0.749], ["Al", "2a", 0, 0, 0], ["Nb", "2d", 0.5, 0, 0.5], ["O", "4e", 0.1706, 0.2171, 0.4628], ["O", "4e", 0.2452, 0.709, 0.4623], ["O", "4e", 0.3169, 0.0163, 0.2452]], "relaxed_in": "r²SCANh", "starting_structure": "a calculated one from the Open Quantum Materials Database"}, "notes_on_the_results": {"notes": ["Our DFT code calculated the response to a field and the vibrations at Γ by perturbation theory in r²SCANh, for the relaxed crystal. The force constants come from a coarser k-mesh than usual, and are corrected by the change that r²SCAN shows between the two. The field's k-mesh was a little too coarse. So the response is corrected by two thirds of the change that r²SCAN shows from that mesh to a converged one, since HSE06's electronic permittivity changed by about that share in our tests. Uncorrected, its mean is 3.99.", "Electronic permittivity ε∞, with the ions held: 4.03 along b, and from 4.01 to 4.07 in the plane of a and c, with a mean of 4.04. Well below the gap and above the vibrations, the mean gives a refractive index of 2.009, and the birefringence is 0.015.", "Born charges in e, as means over directions: Ca +2.44, Al +3.92, Nb +6.24, O1 −2.50 (principal values −3.79, −1.86 and −1.85), O2 −2.51 (principal values −3.87, −1.86 and −1.82), O3 −2.51 (principal values −3.82, −1.94 and −1.77).", "Static permittivity, with the ions free and the cell held: 23.5 along b, and from 22.0 to 23.7 in the plane of a and c, with a mean of 23.0. Of the 19.0 that the ions add to the mean, 2.29 comes from the vibration at 303 cm⁻¹ (kinetic energy 48% O and 40% Nb), 1.94 from that at 181 cm⁻¹ (48% O and 38% Ca) and 1.93 from that at 316 cm⁻¹ (43% O, 38% Nb and 10% Ca). The lowest vibration that adds 0.1 or more is at 131 cm⁻¹ (46% Ca and 46% Nb), and adds 0.17. The polar vibrations' mean frequency, weighted by what each adds and taken over inverse squares, is 251 cm⁻¹.", "Optical vibrations at Γ, without the longitudinal shift, run from 127 to 846 cm⁻¹, and number 57. The lowest one's kinetic energy is 47% Nb, 36% Ca and 15% O, and the highest one's 100% O. With the field that a long polar wave brings, the polar vibrations reach 811 cm⁻¹ at most, so the highest frequency is still the 846 of one that isn't polar."]}, "run_times": {"this_calculation": ["Our DFT code, r²SCANh DFPT Γ-point phonons with their ground state (20 atoms, 18 k-points): 14 min on 16 vCPUs (AMD EPYC).", "Our DFT code, r²SCAN DFPT Γ-point phonons with their ground state, 2 runs (20 atoms): 1.8 min (18 k-points) and 2.4 min (36 k-points) on 16 vCPUs (AMD EPYC).", "Our DFT code, r²SCANh single point (20 atoms, 12 k-points): 66 s on 16 vCPUs (AMD EPYC).", "Our DFT code, r²SCANh DFPT permittivity and Born charges with their ground state (20 atoms, 12 k-points): 1.9 min on 16 vCPUs (AMD EPYC).", "Our DFT code, r²SCAN DFPT permittivity and Born charges with their ground state, 2 runs (20 atoms): 19 s (12 k-points) and 67 s (36 k-points, 144-point k-mesh for the field's response in a reduced basis) on 16 vCPUs (AMD EPYC).", "Together these used 6.1 vCPU-hours."]}}